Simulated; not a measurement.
{"formula": "Sn3S2I2", "space_group": "C2/m", "property": "spin–orbit splittings at the band edges", "method": {"name": "r²SCAN with spin–orbit coupling", "program": "dft", "known_error": "In our tests on 11 semiconductors with no atom heavier than tellurium, r²SCAN's split-off energies were typically 5% under the measured ones (in Carrier and Wei, arXiv:cond-mat/0403409), while its gaps are usually too narrow, and its spin splittings have had only one test against measurement (Sakano et al., arXiv:1205.3005)."}, "notes": ["The bands, and so the gap, were made self-consistent with spin–orbit coupling, with no atom moved.", "The crystal has an inversion, which with time reversal keeps every level twofold, so no band's spins are split.", "Coordinates of k are in the reciprocal axes of the conventional cell."], "caution": "The crystal's structure or ground state is in some doubt; see the notes after the results.", "values": {"r²SCAN_gap_without_the_coupling_eV": 1.11, "r²SCAN_gap_with_the_coupling_eV": 1.05, "valence_top_at": "near k = (0.61, 0, 0.11)", "conduction_bottom_at": "zone-boundary point k = (1, 0, −0.5)", "valence_spin_splitting_meV": 0, "valence_spin_splitting_coefficient_α_eV_Å": 0, "conduction_spin_splitting_meV": 0, "conduction_spin_splitting_coefficient_α_eV_Å": 0}, "structure": {"cell": {"a": 16.664, "b": 4.186, "c": 6.667, "beta": 108.44}, "sites": [["Sn", "2a", 0, 0, 0], ["Sn", "4i", 0.2516, 0, 0.7519], ["S", "4i", 0.164, 0, 0.3377], ["I", "4i", 0.4194, 0, 0.227]], "relaxed_in": "r²SCAN+rVV10", "starting_structure": "a calculated one from the Alexandria database"}, "ground_state": {"method": "r²SCAN+rVV10", "program": "dft", "energy_above_hull_meV_per_atom": 62, "magnetic_order": "none"}, "notes_on_the_results": {"notes": ["Without the coupling, neither edge is a threefold level that lies clear of the other bands, so no split-off energy is given.", "The remaining notes are on the crystal's structure and ground state.", "At its size, the gap in r²SCAN+rVV10 is typically 20 to 40% too narrow, by our tests, and can be under half the real one."]}, "run_times": {"this_property": ["r²SCAN single point, 2 runs (7 atoms): 12 s (48 k-points) and 20 s (200 k-points) on 4 vCPUs (Intel Xeon).", "r²SCAN single point with band energies, 3 runs (7 atoms, 48 k-points): from 15 s (bands at 32 k-points) to 23 s (bands at 90 k-points) on 4 vCPUs (Intel Xeon), summing to 55 s.", "r²SCAN+SOC single point with band energies (7 atoms, 48 k-points, with a search for the band edges over many further k-points): 30 s on 16 vCPUs (Intel Xeon).", "Together these used 14 vCPU-minutes."]}}